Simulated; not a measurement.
{"formula": "Ba2LaFe3O9", "space_group": "P-3m1", "property": "magnetocrystalline anisotropy and orbital moments", "method": {"name": "r²SCAN with spin–orbit coupling, in the projected form, by second variation", "program": "dft", "known_error": "On insulators with first-row d³ or high-spin d⁵ ions in our tests, it missed the measured anisotropy by up to 0.35 meV per magnetic atom. On eight of those in the DFT code, second variation missed by up to 0.13 meV, which was half of that crystal's measured value, and gave the wrong sign for one with a tiny anisotropy. r²SCAN has no unique form for spins that can tilt. On 60 random magnets with small cells, in the DFT code but with older PAW data and coarser k-meshes, the spin–orbit part in its multicollinear form, which we trust less, differed from the projected form's by a median of 21%, and had the other sign for 6. In the projected form, second variation came within 10% of self-consistent runs for 56 of the 58 of those that had both."}, "notes": ["These values belong to the calculated collinear order, which may well not be the real one, and another order would have others.", "The anisotropy is for 0 K, and includes the dipolar energy. We haven't tested the orbital moments against measurements.", "The remaining notes are on the crystal's structure and ground state.", "In our tests on oxides, the gap in r²SCAN with a U missed measured ones by 0.5 eV on average, and was about as often too wide as too narrow.", "r²SCAN+U can choose the wrong magnetic order, or give one to a crystal that really has none."], "caution": "Some of these results are doubtful; see the notes after them.", "structure": {"cell": {"a": 5.577, "c": 6.817}, "sites": [["Ba", "2d", "1/3", "2/3", 0.3364], ["La", "1a", 0, 0, 0], ["Fe", "1b", 0, 0, 0.5], ["Fe", "2d", "1/3", "2/3", 0.8317], ["O", "3e", 0.5, 0, 0], ["O", "6i", 0.1639, 0.8361, 0.681]], "relaxed_in": "r²SCAN+U (U = 2.5 eV on Fe)", "starting_structure": "a calculated one from the Materials Project"}, "values": {"anisotropy_constant_MJ_per_m3": -0.063, "anisotropy_energy_meV_per_magnetic_atom": -0.024, "easy_plane_at_right_angles_to": "c", "direction_is_clear_of_the_known_error": false, "orbital_moments_μB": {"spins along c": {"Fe1": 0.02, "Fe2": 0.015, "O1": 0.002, "O2": 0.002}, "spins along a": {"Fe1": 0.018, "Fe2": 0.015, "O1": 0.002, "O2": 0.002}}}, "ground_state": {"method": "r²SCAN+U", "program": "dft", "energy_above_hull_meV_per_atom": 19, "magnetic_order": "antiferromagnetic"}, "notes_on_the_results": {"notes": ["In the calculated order, spins are opposed in half of the Fe1–Fe2 pairs at 3.93 Å and in none of the Fe2–Fe2 pairs at 3.95 Å. An element's sites are numbered as they come in the structure. The real crystal's pattern can be another.", "Spin–orbit coupling is added to the collinear state by second variation. In r²SCAN the spin moments within atomic spheres are Fe1 ±3.61; Fe2 ±3.55 and ±2.98; O1 ±0.09; O2 ±0.12 and 0.00 μB. This calculation leaves out the U, so its moments and gap differ from the ground state's. Without spin–orbit coupling, and on a rough k-mesh, the gap is about 0.6 eV.", "The spins come out lying in the plane at right angles to c. Along c they cost 0.0241 meV per magnetic atom more, so K = −0.063 MJ/m³, to within about 0.001 from the k-points and their smearing. K is less than semilocal functionals usually miss by in an insulator, so which direction is easier isn't settled.", "In meV per magnetic atom, the energy along a less that along c is made of +0.026 from spin–orbit coupling in second variation and −0.050 from the dipolar fields between the atoms (without a sample's shape). Half the change in each element's spin–orbit energy is Ba +0.004, La −0.005, Fe +0.023, O +0.004. That splits what two elements cause together equally between them, and would add up to the first part if second order were exact.", "Orbital moments are means over a site's atoms, projected on orthogonalised (Löwdin) atomic orbitals, in second variation, and positive where parallel to the atom's spin.", "The dipolar part is summed over the spin density of the run without spin–orbit coupling. It leaves out each atom's field on itself, taking an atom to be all the points that lie nearest to it. With touching spheres as the atoms, it would be −0.049 meV per magnetic atom, in place of −0.050.", "In its projected form, r²SCAN sees the spin density only along the direction that is being tested, so a tilt of the spins away from that direction has no exchange field.", "The finest k-mesh has 400 points, with a smearing of 0.05 eV. The directions are compared by their free energies at that smearing. The PAW data and the cutoff, of 594 eV, are the defaults of the DFT code.", "The remaining notes are on the crystal's structure and ground state.", "In its magnetic order, a distortion shifts atoms by up to 0.05 Å, which is averaged out in the structure that is given."]}, "run_times": {"this_property": ["r²SCAN single point (30 atoms, 50 k-points, spin-polarised): 65 s on 8 vCPUs (Intel Xeon).", "NumPy and SciPy, dipolar sum over the spin density: 35 s on 8 vCPUs (Intel Xeon).", "r²SCAN single point with force-theorem magnetic anisotropy, continued from the converged state, 2 runs (30 atoms, 50 k-points, spin-polarised): 4.5 min and 12 min (400-point k-mesh for the non-self-consistent bands) on 8 vCPUs (Intel Xeon).", "Together these used 2.4 vCPU-hours."]}}